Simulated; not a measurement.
{"formula": "NbNi4Ge2", "space_group": "P4_2/mnm", "property": "electric field gradients and quadrupole couplings", "method": {"name": "r²SCAN", "program": "our DFT code", "known_error": "In our tests on 74 crystals, 83 quadrupole couplings of various elements lay typically 10% from the measured ones, and within 25% four times in five, though small ones can be far off."}, "notes": ["The gradients are for atoms at rest. Vzz is the tensor's principal value of largest size. A coupling is the size of eQVzz/h, for the isotope's tabulated quadrupole moment Q (Stone, IAEA, INDC(NDS)-0833, 2021).", "The gradient at Ni is less sure than the known error says. In our repeats of gradients over 0.3 × 10²¹ V/m² that passed our other checks, our DFT code's and VASP's sizes differed by over a quarter at 17 of 48 sites of Ni and 12 of 44 of Ir, against 4% of all others."], "caution": "Some of these results are doubtful; see the notes after them.", "values": {"sites": {"Nb": {"Vzz_1e21_V_per_m2": 2.73, "asymmetry": 0.36, "Vzz_axis": "along c", "isotope": "93Nb", "quadrupole_coupling_size_MHz": 21.1, "highest_NQR_line_MHz": 3.48}, "Ni": {"Vzz_1e21_V_per_m2": 1.18, "asymmetry": 0.43, "isotope": "61Ni", "quadrupole_coupling_size_MHz": 4.64, "highest_NQR_line_MHz": 2.39}, "Ge": {"Vzz_1e21_V_per_m2": -3.79, "asymmetry": 0.37, "isotope": "73Ge", "quadrupole_coupling_size_MHz": 18.0, "highest_NQR_line_MHz": 2.96}}}, "structure": {"cell": {"a": 6.864, "c": 3.763}, "sites": [["Nb", "2a", 0, 0, 0], ["Ni", "8i", 0.1487, 0.5967, 0], ["Ge", "4f", 0.2865, 0.2865, 0]], "relaxed_in": "r²SCAN", "starting_structure": "a calculated one from the Alexandria database"}, "ground_state": {"method": "r²SCAN", "program": "our DFT code", "energy_above_hull_meV_per_atom": 88, "magnetic_order": "none"}, "notes_on_the_results": {"notes": ["By Löwdin's projections, Nb's d orbitals hold 4.37 electrons, and dxy + dx²−y² − (dxz + dyz)/2 − dz² is +0.02, with z along the axis of Vzz. These counts move charge from anions to cations, so they compare only between sites with like neighbours, and to about 0.03 electron. A positive imbalance makes Vzz more positive, but uneven p orbitals, which aren't counted, often outweigh it.", "At Ni and Ge, a coarser mesh of k-points may change the gradient by up to a quarter, or by 0.04 × 10²¹ V/m² where it is small."]}, "run_times": {"this_property": ["Our DFT code, r²SCAN single point with electric field gradients (14 atoms, 1,078 k-points): 19 s on 16 vCPUs (Intel Xeon).", "Our DFT code, r²SCAN single point with electric field gradients (14 atoms, 450 k-points): 58 s on 4 vCPUs (Intel Xeon).", "Our DFT code, r²SCAN single point (14 atoms, 450 k-points): 52 s on 4 vCPUs (Intel Xeon).", "Together these used 12 vCPU-minutes."]}}